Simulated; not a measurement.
{"material": "amorphous Ge₂₄Se₆₅S₁₁", "family": "selector and phase-change alloys", "design": {"base": "Se", "second": "Ge", "second_percent": 24, "third": "S", "third_percent": 11, "fourth": null, "fourth_percent": 0}, "nominal_atomic_percent": {"Ge": 24.0, "S": 11.0, "Se": 65.0}, "method": "A learned potential (a NEP) cooled 6 melts of about 100 atoms (starting temperature 1200 K) at 0.7 K/ps, under 0.3 GPa, and another, PET-MAD, annealed them. r²SCAN+rVV10 then relaxed each glass's atoms and volume at 0 K. The melts were cooled under a load, which was chosen to bring six trial glasses near their measured densities. So fast a quench leaves more disorder than a real glass has, and the composition may really crystallise or unmix. VASP then calculated the cells in r²SCAN+rVV10 at one k-point, without spin. A cell counts as relaxed if no force is over 0.15 eV/Å. A learned potential proposes how the ions follow a strain or a field, and directions in which it slides are pinned. That can leave one cell's modulus a fifth too high. The moduli are Voigt's averages, an upper bound. Neighbours are counted within 0.4 Å of the sum of their covalent radii but not across four-membered rings, and their means are over the atoms. The mean bond length averages each kind of bond's median. The formation energy is from the elements' crystals and molecules, whose runs had their own cutoff and k-meshes, with no correction. The electrons' responses are plain r²SCAN's. The spectrum is of independent electrons on a finer mesh, with the empty bands raised by HSE06's shift. Tauc's line is fitted where α is 100,000 to 400,000 per cm. The index is at 1550 nm, from that spectrum alone. The index leaves out the defects' absorption, below the Tauc gap or under 0.25 eV in r²SCAN. A nearly gapless cell's index can be a fifth from the others'.", "check_against_measurements": {"summary": "Against measurements on chalcogenide films and glasses, this method's mean error, and its root-mean-square error in a change, were: density 3% low and 4% (32 cases, and 1 with no value); Young's modulus 14% low and 20% (32 cases); index 7% high and 11% (18 cases); dielectric constant κ 4% high and 24% (8 cases, and 2 with no value); Tauc gap 22% low and 29% (27 cases). Over amorphous materials of all sorts, they were 1% high and 2% for 50 bond lengths, and 1% high and 13% for 53 coordination numbers. Between like materials the Tauc gap did no better than predicting no change. There were too few cases to judge dielectric constant κ. No formation energy or thermal conductivity was compared.", "properties": {"density": {"bar": "met", "least_change_taken_as_resolved": "10%"}, "Young's modulus": {"bar": "missed, with an error in a change of 20%, against a bar of 13% and 44% for predicting no change", "least_change_taken_as_resolved": "22%"}, "refractive index": {"bar": "missed, with an error in a change of 11%, against a bar of 3.5% and 22% for predicting no change", "least_change_taken_as_resolved": "13%"}, "mean bond length": {"bar": "missed, with an error in a change of 2.7% among films, against a bar of 2% and 22% for predicting no change", "least_change_taken_as_resolved": "4%"}, "mean coordination number": {"bar": "missed, with an error in a change of 13% (15% among films), against a bar of 10% and 69% for predicting no change", "least_change_taken_as_resolved": "17%"}}, "failed": {"Tauc gap, between like materials": "an error in a change of 29%, against a bar of 9% and 24% for predicting no change"}}, "remarks": ["Tauc's line is fitted to the cells' mean r²SCAN spectrum of independent electrons, raised by that much, where α is 100,000 to 400,000 cm⁻¹."], "density_g_per_cm3": {"mean": 3.987, "standard_error": 0.012, "cells": 6}, "youngs_modulus_gpa": {"mean": 14.813, "standard_error": 0.717, "cells": 6}, "refractive_index": {"mean": 2.408, "standard_error": 0.023, "cells": 4}, "static_dielectric_constant": {"mean": 7.596, "standard_error": 0.328, "cells": 4}, "tauc_gap_ev": {"mean": 1.813, "standard_error": 0.056, "cells": 4}, "mean_coordination": {"mean": 2.48, "standard_error": 0.0, "cells": 6}, "mean_bond_length_angstrom": {"mean": 2.35, "standard_error": 0.001, "cells": 6}, "formation_energy_ev_per_atom": {"mean": -0.143, "standard_error": 0.002, "cells": 6}, "reuss_lower_bound_on_youngs_modulus_gpa": 13.178, "neighbours": {"Ge": {"S": {"number": 0.743, "median_distance_angstrom": 2.244}, "Se": {"number": 3.257, "median_distance_angstrom": 2.381}}, "S": {"Ge": {"number": 1.621, "median_distance_angstrom": 2.244}, "Se": {"number": 0.379, "median_distance_angstrom": 2.219}}, "Se": {"Ge": {"number": 1.203, "median_distance_angstrom": 2.381}, "S": {"number": 0.064, "median_distance_angstrom": 2.219}, "Se": {"number": 0.733, "median_distance_angstrom": 2.352}}}, "spectrum": {"note": "Near and below the gap it includes the defect states that so fast a quench leaves.", "photon_energy_ev": [0.8, 1.3, 1.8, 2.3, 2.8, 3.3, 3.8, 4.3, 4.8], "epsilon_2": [0.0, 0.0, 0.054, 0.935, 2.826, 4.599, 5.567, 5.354, 5.246]}, "notes_on_the_results": {"remarks": ["HSE06's highest filled and lowest empty levels at Γ, which may be a defect's, lie 1.63, 1.92, 1.97, 2.04 eV apart in the cells. It puts the six levels on each side of the gap 0.64 eV further apart, on average, than r²SCAN does.", "The cells' own indices are 2.457, 2.408, 2.419, 2.346, and those cells' mean density is 3.988 g/cm³."]}, "run_times": ["melt and quench on a learned NEP in LAMMPS, and an anneal on PET-MAD-S 1.6, 6 runs (100 atoms): 773 to 1,845 s each on 4 vCPUs (AMD EPYC, Intel Xeon).", "r²SCAN+rVV10 relaxation in VASP, 6 runs (100 atoms): 464 to 2,314 s each on 16 vCPUs (AMD EPYC).", "r²SCAN response to a field in VASP, 4 runs (100 atoms): 1,613 to 2,755 s each on 16 vCPUs (AMD EPYC).", "r²SCAN+rVV10 force constants in VASP, 4 runs (100 atoms): 794 to 1,029 s each on 16 vCPUs (AMD EPYC).", "r²SCAN+rVV10 elastic constants in VASP, 6 runs (100 atoms): 873 to 2,203 s each on 16 vCPUs (AMD EPYC, Intel Xeon).", "HSE06 levels in VASP, 4 runs (100 atoms): 265 to 1,683 s each on 16 vCPUs (AMD EPYC).", "r²SCAN optical spectrum in VASP, 4 runs (100 atoms): 513 to 1,118 s each on 16 vCPUs (AMD EPYC)."]}